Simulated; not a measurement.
{"material": "amorphous SiO₂/largely crystalline HfO₂ with an oxide layer of In, at 3.6×10¹⁴ cations/cm²", "family": "thinner and thicker dipole layers between amorphous silica and largely crystalline hafnia", "design": {"dopant": "In", "codopant": null, "share": 50, "cations": 4}, "added_cations_1e14_per_cm2": {"In": 3.63}, "method": "Learned potentials made this structure. NEP89 quenched the two films, and PET-MAD relaxed them, and then, with every mass set to 25 u, melted the middle of the stack at 5000 K, held it at 3200 K for 4.5 ps, cooled it to 1400 K in 9 ps and then to 100 K, and relaxed it. r²SCAN at 500 eV (PAW, Γ point, dipole correction) then relaxed it for up to 12 steps, towards 0.12 eV/Å. Atoms tagged 0 stayed where the potentials put them, and those tagged 2 moved as one body. The undoped stacks' and crystalline oxides' values were calculated beforehand in the DFT code, with the same PAW files. A threshold shift is the vacuum step of a blank, which is the same stack with a layer of HfO₂, less this stack's. The blank's layer has as many cations as this one. What HSE06 adds to the blank is taken from a blank with eight. No cell was tested for whether bonds still join the silica to the hafnia.", "check_against_measurements": "At this dose the method failed its check. With La, Al and Y, mean shifts from the blank were 0.165 V off, where predicting no shift gives 0.166, though the three came out in the measured order. From the stack with no layer, which wasn't the check's zero, they were 0.05 V off. The measured values were interpolated or scaled from other doses, and the other elements and quantities are unchecked at this one. No measured shift was compared for In.", "limits": "There is no silicon channel, gate metal or fixed charge, and the layer was put at the interface by hand. The potentials have no explicit long-range electrostatics. PET-MAD's energies favour large dipoles more than r²SCAN's do, so it probably exaggerates differences between layers. The slab's free faces can set its gap. The melt's height is fixed by an assumed volume for each oxide, which the added thickness mostly repeats.", "note": "This is one small glass. Its step scatters from glass to glass by 0.6 to 1.2 V, depending on the layer, so only the mean of many is a prediction. A state's shares are as the DFT code divides it among the atoms, and another division would give other shares.", "zero_of_the_shifts": "The blank only adds HfO₂ to HfO₂, which should shift nothing, yet its vacuum step lies 0.21 ± 0.05 V from that of the stack with no layer, for an unknown cause. So the zero of these shifts is unsure by about that much, and those from the blank were mostly more negative than the measured ones. This layer's mean shift is negative from the blank and positive from the stack with no layer, so the calculation doesn't show which way it moves a threshold.", "threshold_shift_of_all_cells_V": {"mean": -0.152, "standard_error": 0.062, "cells": 127, "mean_from_the_stack_with_no_layer": 0.06}, "r2SCAN": {"vacuum_step_hafnia_less_silica_eV": -0.672, "slab_gap_eV": 2.91, "highest_filled_state_shares": {"Si": 0.0, "O": 0.95, "Hf": 0.05, "In": 0.0}, "lowest_empty_state_shares": {"Si": 0.04, "O": 0.54, "Hf": 0.07, "In": 0.35}, "threshold_shift_V": -1.071, "largest_force_left_eV_per_angstrom": 0.081, "dopants": {"In": {"effective_coordination_number": 3.91, "oxygen_bond_angstrom": 2.062, "share_of_its_oxygens_on_Si": 0.53, "share_of_its_oxygens_on_Hf": 0.76}}, "Si_O_Si_bridges": 40, "oxygens_on_one_Si": 16, "O_O_bonds": 0}, "structure_from_the_learned_potentials": {"cell_angstrom": [10.5, 10.5, 28.0], "elements": "Si O O O O O O Si O Si O O Si O Si Si O O O O O O O Si O Si Si Si O Si O O Si O Si O O O Si Si O O O O O O Si Si O O O O O O Si Si O O O O O Si Si O O O O Si O Si O Si O Hf Hf O Hf Hf Hf O O Hf Hf O O Hf Hf O Hf O O O O O O O Hf O Hf Hf O O O Hf O O O O O O Hf O O Hf O O O Hf O O O Hf O O O Hf O Hf O O O O O O O Hf Hf O Hf Hf O O O O O O In In O O O In In O", "tags": "0001010101010001011001101010100111000001011010011110001100101100101111101222212122212212112121222111122122112211111112222221122111212121122121111111111111", "positions_angstrom": [[4.192, 7.309, 6.358], [10.113, 2.678, 7.034], [5.676, 0.878, 5.236], [4.484, 8.598, 14.635], [7.445, 2.252, 6.741], [7.218, 7.699, 14.89], [2.158, 2.069, 6.512], [6.226, 8.2, 11.75], [2.629, 6.923, 6.13], [3.021, 1.218, 12.355], [1.363, 6.406, 8.458], [1.86, 5.983, 11.136], [7.486, 5.762, 8.692], [6.693, 7.176, 8.579], [5.198, 10.013, 6.055], [8.097, 0.364, 9.795], [8.448, 8.192, 6.491], [7.652, 5.104, 10.136], [7.697, 7.821, 11.189], [10.499, 6.681, 6.091], [5.989, 3.708, 5.368], [3.818, 3.158, 10.215], [10.287, 7.462, 10.531], [3.377, 1.341, 7.308], [9.107, 5.841, 12.168], [1.363, 6.176, 6.831], [1.821, 5.943, 12.841], [5.959, 2.256, 6.118], [9.367, 1.879, 13.51], [1.162, 3.162, 7.194], [6.44, 9.789, 7.076], [8.77, 3.254, 11.524], [0.689, 6.219, 9.938], [9.47, 8.345, 13.03], [8.837, 1.728, 7.339], [5.156, 6.067, 5.998], [8.263, 9.516, 8.894], [6.666, 4.734, 7.738], [5.213, 7.354, 9.196], [8.969, 4.732, 10.988], [4.788, 8.552, 5.452], [6.841, 1.706, 12.478], [4.854, 5.928, 9.822], [4.737, 2.256, 7.218], [6.526, 0.524, 10.174], [1.644, 3.34, 8.75], [6.424, 5.077, 6.144], [8.245, 1.04, 16.59], [0.896, 4.754, 13.482], [3.408, 2.45, 13.333], [1.069, 2.342, 14.834], [8.926, 6.031, 8.009], [8.643, 1.626, 8.946], [3.774, 10.405, 6.724], [5.97, 0.549, 11.703], [8.441, 1.832, 12.187], [4.245, 7.67, 7.956], [7.83, 5.786, 5.644], [5.248, 8.384, 10.457], [1.404, 4.589, 6.508], [2.451, 5.182, 17.995], [9.163, 7.432, 11.756], [8.938, 6.659, 6.498], [8.978, 0.225, 6.726], [1.781, 7.396, 13.459], [2.813, 1.052, 8.805], [10.291, 4.867, 10.061], [2.519, 2.343, 9.761], [1.942, 1.713, 11.187], [5.629, 7.463, 14.5], [5.689, 7.133, 12.86], [8.029, 9.513, 7.284], [6.121, 4.29, 17.262], [9.567, 1.555, 22.338], [4.32, 9.388, 21.236], [0.821, 7.949, 22.761], [6.068, 1.553, 22.338], [2.463, 3.655, 14.556], [9.567, 6.804, 22.336], [7.836, 9.154, 19.244], [2.569, 8.272, 20.944], [7.817, 9.391, 21.24], [2.569, 6.801, 22.333], [4.854, 6.708, 18.427], [0.815, 5.509, 22.703], [0.818, 4.138, 21.235], [9.037, 8.654, 14.956], [7.813, 5.511, 22.71], [2.475, 10.254, 18.554], [8.348, 10.459, 15.379], [7.82, 2.703, 22.764], [9.831, 7.675, 16.513], [6.069, 3.024, 20.948], [4.346, 3.898, 19.054], [7.82, 7.952, 22.764], [4.318, 7.95, 22.762], [7.817, 4.141, 21.238], [7.714, 6.975, 18.038], [9.79, 3.651, 14.89], [6.024, 2.757, 18.508], [0.505, 9.448, 14.999], [2.569, 3.021, 20.943], [4.316, 2.7, 22.762], [0.978, 6.179, 17.126], [7.814, 0.262, 22.712], [9.556, 0.302, 20.753], [6.661, 1.385, 17.007], [6.327, 9.656, 12.458], [0.821, 2.7, 22.762], [2.564, 0.297, 20.751], [2.539, 3.126, 18.325], [7.962, 2.892, 19.077], [2.317, 0.023, 13.214], [4.329, 5.385, 17.214], [4.143, 1.542, 18.177], [8.418, 4.974, 14.958], [2.43, 7.181, 16.197], [0.819, 9.388, 21.236], [9.567, 8.276, 20.948], [6.064, 0.301, 20.752], [0.815, 0.259, 22.705], [4.318, 4.139, 21.235], [2.565, 5.547, 20.751], [0.081, 6.648, 18.77], [4.391, 0.721, 11.677], [6.069, 6.801, 22.337], [6.062, 5.55, 20.75], [6.095, 8.198, 18.658], [1.359, 1.411, 18.312], [0.64, 3.57, 19.114], [4.319, 0.258, 22.708], [0.786, 9.298, 19.03], [6.07, 8.274, 20.949], [3.341, 3.555, 16.335], [9.556, 5.551, 20.751], [2.477, 8.679, 14.911], [9.818, 1.981, 19.051], [9.568, 3.025, 20.948], [2.569, 1.552, 22.335], [9.471, 8.185, 18.503], [4.318, 5.508, 22.707], [0.588, 4.569, 16.069], [9.119, 0.502, 17.849], [2.916, 10.013, 16.554], [3.295, 5.2, 13.109], [6.124, 9.047, 16.927], [7.359, 5.852, 16.383], [0.463, 0.631, 13.928], [8.974, 2.455, 16.252], [8.877, 0.558, 11.241], [5.284, 6.173, 15.481], [4.923, 0.096, 16.825], [3.911, 4.889, 11.16], [4.301, 9.4, 19.084]]}, "structure_after_r2SCAN": {"cell_angstrom": [10.5, 10.5, 28.0], "elements": "Si O O O O O O Si O Si O O Si O Si Si O O O O O O O Si O Si Si Si O Si O O Si O Si O O O Si Si O O O O O O Si Si O O O O O O Si Si O O O O O Si Si O O O O Si O Si O Si O Hf Hf O Hf Hf Hf O O Hf Hf O O Hf Hf O Hf O O O O O O O Hf O Hf Hf O O O Hf O O O O O O Hf O O Hf O O O Hf O O O Hf O O O Hf O Hf O O O O O O O Hf Hf O Hf Hf O O O O O O In In O O O In In O", "tags": "0001010101010001011001101010100111000001011010011110001100101100101111101222212122212212112121222111122122112211111112222221122111212121122121111111111111", "positions_angstrom": [[4.192, 7.309, 6.358], [10.113, 2.678, 7.034], [5.676, 0.878, 5.236], [4.474, 8.609, 14.53], [7.445, 2.252, 6.741], [7.223, 7.705, 14.801], [2.158, 2.069, 6.512], [6.236, 8.212, 11.714], [2.629, 6.923, 6.13], [3.014, 1.206, 12.324], [1.363, 6.406, 8.458], [1.878, 5.952, 11.1], [7.486, 5.762, 8.692], [6.693, 7.176, 8.579], [5.198, 10.013, 6.055], [8.087, 0.365, 9.786], [8.448, 8.192, 6.491], [7.647, 5.104, 10.133], [7.709, 7.84, 11.153], [10.499, 6.681, 6.091], [5.989, 3.708, 5.368], [3.823, 3.157, 10.211], [10.298, 7.457, 10.507], [3.377, 1.341, 7.308], [9.1, 5.861, 12.151], [1.363, 6.176, 6.831], [1.821, 5.931, 12.797], [5.959, 2.256, 6.118], [9.34, 1.87, 13.484], [1.162, 3.162, 7.194], [6.44, 9.789, 7.076], [8.759, 3.267, 11.524], [0.697, 6.206, 9.933], [9.487, 8.381, 12.977], [8.837, 1.728, 7.339], [5.156, 6.067, 5.998], [8.263, 9.516, 8.894], [6.666, 4.734, 7.738], [5.213, 7.354, 9.196], [8.965, 4.741, 10.984], [4.788, 8.552, 5.452], [6.815, 1.724, 12.438], [4.859, 5.923, 9.806], [4.737, 2.256, 7.218], [6.514, 0.533, 10.139], [1.644, 3.34, 8.75], [6.424, 5.077, 6.144], [8.23, 1.05, 16.52], [0.884, 4.75, 13.423], [3.412, 2.434, 13.297], [1.058, 2.326, 14.746], [8.926, 6.031, 8.009], [8.643, 1.626, 8.946], [3.774, 10.405, 6.724], [5.955, 0.556, 11.667], [8.419, 1.84, 12.168], [4.245, 7.67, 7.956], [7.83, 5.786, 5.644], [5.249, 8.402, 10.431], [1.404, 4.589, 6.508], [2.445, 5.202, 17.915], [9.173, 7.447, 11.725], [8.938, 6.659, 6.498], [8.978, 0.225, 6.726], [1.779, 7.396, 13.38], [2.813, 1.052, 8.805], [10.287, 4.861, 10.056], [2.519, 2.349, 9.757], [1.928, 1.72, 11.169], [5.629, 7.481, 14.432], [5.692, 7.126, 12.796], [8.029, 9.513, 7.284], [6.103, 4.292, 17.144], [9.548, 1.622, 22.219], [4.3, 9.456, 21.118], [0.801, 8.017, 22.643], [6.049, 1.62, 22.22], [2.45, 3.643, 14.507], [9.548, 6.872, 22.218], [7.82, 9.198, 19.122], [2.55, 8.339, 20.826], [7.798, 9.458, 21.122], [2.549, 6.868, 22.215], [4.856, 6.716, 18.321], [0.796, 5.576, 22.585], [0.799, 4.205, 21.117], [9.035, 8.66, 14.904], [7.794, 5.578, 22.592], [2.435, 10.305, 18.452], [8.343, 10.462, 15.316], [7.8, 2.771, 22.645], [9.828, 7.672, 16.445], [6.049, 3.091, 20.83], [4.341, 3.937, 18.951], [7.8, 8.02, 22.646], [4.298, 8.017, 22.644], [7.798, 4.208, 21.12], [7.717, 6.976, 17.964], [9.783, 3.653, 14.823], [5.996, 2.783, 18.416], [0.509, 9.436, 14.96], [2.549, 3.088, 20.825], [4.297, 2.768, 22.644], [0.965, 6.169, 17.049], [7.794, 0.329, 22.594], [9.537, 0.369, 20.634], [6.647, 1.383, 16.936], [6.332, 9.668, 12.424], [0.801, 2.767, 22.643], [2.544, 0.364, 20.633], [2.519, 3.164, 18.249], [7.937, 2.949, 18.959], [2.306, 0.004, 13.162], [4.31, 5.405, 17.115], [4.116, 1.577, 18.093], [8.433, 4.994, 14.889], [2.428, 7.14, 16.089], [0.8, 9.455, 21.117], [9.548, 8.343, 20.83], [6.044, 0.368, 20.634], [0.796, 0.326, 22.587], [4.299, 4.206, 21.117], [2.546, 5.614, 20.632], [0.143, 6.699, 18.705], [4.376, 0.707, 11.632], [6.049, 6.869, 22.219], [6.043, 5.617, 20.632], [6.095, 8.203, 18.56], [1.33, 1.456, 18.187], [0.614, 3.627, 18.998], [4.299, 0.326, 22.59], [0.759, 9.352, 18.921], [6.05, 8.342, 20.83], [3.333, 3.562, 16.264], [9.537, 5.618, 20.633], [2.479, 8.667, 14.845], [9.788, 2.046, 18.933], [9.549, 3.093, 20.83], [2.549, 1.619, 22.217], [9.472, 8.194, 18.44], [4.299, 5.575, 22.588], [0.597, 4.533, 16.01], [9.111, 0.525, 17.773], [2.896, 10.0, 16.471], [3.293, 5.192, 13.096], [6.093, 9.01, 16.808], [7.34, 5.85, 16.308], [0.443, 0.606, 13.87], [8.955, 2.471, 16.186], [8.858, 0.561, 11.229], [5.279, 6.19, 15.395], [4.908, 0.083, 16.803], [3.961, 4.879, 11.172], [4.296, 9.444, 18.96]]}, "run_times": ["melt and quench of 2 cells with the learned potential PET-MAD, 64 runs (154 atoms): 1,990 to 5,156 s each on 4 vCPUs (AMD EPYC, Intel Xeon).", "r²SCAN relaxation, 127 runs (154 atoms): 94 to 569 s each on 16 vCPUs (AMD EPYC, Intel Xeon).", "HSE06 single point, 4 runs (154 atoms): 332 to 412 s each on 16 vCPUs (AMD EPYC)."]}